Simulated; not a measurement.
{"formula": "In3GeO6", "space_group": "Cmc2_1", "property": "lattice thermal conductivity", "of": {"temperature_K": 600}, "method": {"name": "the phonons' Boltzmann equation with three-phonon, four-phonon and isotope scattering but none by electrons, and wave-like tunnelling between branches, on forces from r²SCAN", "program": "The DFT code, phono3py 4.13 and FourPhonon 1.3, with our own scripts for the force constants", "known_error": "In our tests near 300 K, some in PBEsol, crystals that were too anharmonic for this method or had imaginary modes came out at 0.3 to 4 times the measured value."}, "notes": ["The crystal is taken as perfectly ordered, and any mixing of its elements on one kind of site, as in a solid solution, would usually lower the conductivity, and greatly if their masses differ widely.", "In r²SCAN the crystal has no gap, or one of under 0.1 eV. Heat that electrons carry, which is most of a good metal's, is left out, and so is their scattering of phonons. In our test, InAs, InSb and black phosphorus, whose calculated gaps are under 0.1 eV, came within 13% of their measured conductivities. Cu, TiC and θ-TaN came within 15% of the lattice's part in published calculations that have that scattering, but W was 4 times as high. Al was about 2 to 3.5 times as high as published even without it. TiN, HfN, TaC and NbC, which were checked for their high values, were 4 to 9 times as high as published lattice parts.", "An element's sites are numbered in the order in which the structure lists them.", "The supercells' electrons are smeared by 0.2 eV, which weakens any anomaly that comes from the Fermi surface.", "Wavevectors q are in the reciprocal axes of the conventional cell. After ≡ comes the shortest equivalent one."], "caution": "Some of these results are doubtful; see the notes after them.", "structure": {"cell": {"a": 8.679, "b": 10.659, "c": 5.596}, "sites": [["In", "4a", 0, 0.0873, 0], ["In", "8b", 0.2068, 0.3834, 0.0292], ["Ge", "4a", 0, 0.3335, 0.5355], ["O", "4a", 0, 0.2775, 0.8451], ["O", "4a", 0, 0.4984, 0.5668], ["O", "8b", 0.163, 0.0093, 0.2584], ["O", "8b", 0.1644, 0.2794, 0.3796]], "relaxed_in": "r²SCAN", "starting_structure": "a calculated one from the Alexandria database"}, "values": {"conductivity_W_per_m_K": null}, "ground_state": {"method": "r²SCAN", "program": "dft", "energy_above_hull_meV_per_atom": 131, "magnetic_order": "none"}, "notes_on_the_results": {"notes": ["The conductivity isn't settled, since at 600 K the calculated widths of its phonons are on average 8.5% of their frequencies, and we trust this perturbation theory only up to 8%. The fitted force constants give no imaginary phonon.", "The solution itself came to 1.88 W/(m K), as a mean over directions. That and the figures below may be far off, and count as no values. In our tests, crystals that were too anharmonic mostly came out at 0.4 to 0.9 times their measured conductivities, but CuI at 4 times. The force constants were fitted to the forces in 70 randomly displaced supercells, without the long-range forces of Born charges, which need a gap.", "By direction, the solution came to 1.81 W/(m K) along a, 1.65 along b and 2.19 along c.", "The heat capacity is 3.02 MJ/(m³ K). In displacements as large as classical thermal motion's, the cubic forces are 29% of the harmonic ones. The strongest bonds set that figure, which says little of a loosely held atom. Over all the modes, most of which carry little heat, the phonons' widths are on average 8.5% of their frequencies. Four-phonon collisions make 11% of the scattering of those that carry the heat.", "Half of the heat is carried by phonons below 51 cm⁻¹, and nine tenths below 158, in a spectrum that reaches 700 and whose widest gap runs from 554 to 670. Half is carried by free paths of over 12 nm, in modes that hold 0.53% of the heat capacity. Half is carried by phonons that are faster than 2.5 km/s, and half by those that live longer than 4.4 ps. These medians follow whichever modes still carry the heat, so more scattering can raise them.", "By frequency, in steps of 50 cm⁻¹ from zero, the shares of the heat are 49, 33, 8, 3, 1, 1, 1 and 1%, with 4% above 400. By branch, counted from the lowest at each wavevector, the first 6 carry 20, 28, 25, 3, 3 and 2%, and the other 54 together 20%.", "These are the 8 modes with the largest shares of the heat on this mesh of 350 wavevectors, each with its number of equivalent wavevectors, its frequency, speed and lifetime, and their joint share: branch 3 at q = (0, 1/5, 0), ×2, 37 cm⁻¹, 5.8 km/s, 16 ps, 5.1%; branch 3 at q = (1/5, 0, 0), ×2, 42 cm⁻¹, 5.3 km/s, 10 ps, 3.7%; branch 2 at q = (0, 1/5, 1/7), ×4, 32 cm⁻¹, 3.1 km/s, 14 ps, 2.9%; branch 2 at q = (1/5, 1/5, 1/7), ×8, 38 cm⁻¹, 2.8 km/s, 8.9 ps, 2.6%; branch 2 at q = (1/5, 1/5, 0), ×4, 27 cm⁻¹, 2.6 km/s, 20 ps, 2.6%; branch 3 at q = (0, 0, 1/7), ×2, 49 cm⁻¹, 5.5 km/s, 5.9 ps, 2.6%; branch 3 at q = (0, 1/5, 1/7), ×4, 57 cm⁻¹, 5.0 km/s, 4.4 ps, 2.5%; branch 3 at q = (1/5, 1/5, 0), ×4, 53 cm⁻¹, 4.9 km/s, 4.9 ps, 2.4%. The modes nearest Γ also stand for the longer waves that the mesh misses, so their shares, and those of the lowest frequencies, depend on the mesh.", "It would be 9% higher without four-phonon scattering, the same with one isotope of each element, and the same by relaxation times, which treat every collision as resisting the flow. Tunnelling between modes gives 27% of it, or 0.50 W/(m K), which is left out of the shares of the heat above. Our own correction for the longest sound waves, which phono3py's mesh samples poorly, gives 12% of the conductivity. In grains of 100 nm, whose walls scatter every phonon, it is 1.62 W/(m K), or 86% as much. That includes 0.50 W/(m K) of tunnelling, which was calculated again with the walls' scattering added to the modes' widths. Of the heat in those grains, tunnelling aside, half is carried below 57 cm⁻¹ and nine tenths below 192, and the lowest three branches carry 67%. With tunnelling, the conductivity within such a grain is 1.53 W/(m K) along a, 1.37 along b and 1.96 along c. Tunnelling isn't calculated again for the mean values without four-phonon scattering and with one isotope of each element, but is held at 0.50 W/(m K).", "By the fitted force constants, the lowest optical mode at Γ is 75 cm⁻¹, with 64% of its kinetic energy on In (49% on In1 and 15% on In2), 22% on O and 14% on Ge; and the lowest mode of the waves that double the cell, at the zone-boundary point q = (1, 0, 0) ≡ (0, 1, 0), is 42 cm⁻¹, with 45% of its kinetic energy on In (28% on In2 and 18% on In1), 43% on O (33% on O4) and 11% on Ge. A mode can be low because its atoms are heavy, so these shares needn't show which atom is held most loosely.", "At 600 K its phonons are strongly damped. Heat then also shifts their frequencies, which is left out, and can change the value by a third or more.", "A separate calculation of its harmonic spectrum, by frozen waves, found no imaginary mode at its own wavevectors."]}, "run_times": {"this_property": ["Drawing of randomly displaced supercells: 2 s on 4 vCPUs (Intel Xeon).", "r²SCAN single point, 74 runs: from 15 s (60 atoms, 18 k-points) to 85 s (100 atoms, 36 k-points) on 16 vCPUs (AMD EPYC), summing to 46 min.", "phono3py and FourPhonon, phonon Boltzmann transport with three-phonon scattering and randomly sampled four-phonon processes, after a fit of force constants to given forces (20 atoms, 350 three-phonon q-points): 3.7 min on 16 vCPUs (Intel Xeon).", "Together these used 13 vCPU-hours."]}}